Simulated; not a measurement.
{"formula": "Ca8Pt2Au3", "space_group": "Cmmm", "property": "Mössbauer parameters", "of": {"nucleus": "197Au"}, "method": {"name": "r²SCAN", "program": "dft", "known_error": "Those of linear gold(I) were 11 to 38% too small, and those of square-planar gold(III) up to 1.9 mm/s off, most of all where the measured one is near zero."}, "notes": ["Spin–orbit coupling is left out, which can move the gradients at and beside Pt and Au. In our tests it moved some heavy elements' by next to nothing, and Bi's in Bi₂Se₃ by over half.", "The line was fitted to shifts from −1.47 to +2.45 mm/s, so one outside that range may be further off."], "caution": "Some of these results are doubtful; see the notes after them.", "structure": {"cell": {"a": 10.025, "b": 14.11, "c": 5.004}, "sites": [["Ca", "4i", 0, 0.1287, 0], ["Ca", "4i", 0, 0.3722, 0], ["Ca", "8q", 0.2488, 0.128, 0.5], ["Pt", "4j", 0, 0.2504, 0.5], ["Au", "2c", 0.5, 0, 0.5], ["Au", "4g", 0.2478, 0, 0]], "relaxed_in": "r²SCAN", "starting_structure": "a calculated one from the Alexandria database"}, "values": {"sites": {"Au1": {"isomer_shift_mm_per_s": null, "quadrupole_splitting_mm_per_s": -0.31, "Vzz_1e21_V_per_m2": -2.84, "asymmetry": 0.41, "Vzz_axis": "along a"}, "Au2": {"isomer_shift_mm_per_s": null, "quadrupole_splitting_mm_per_s": 0.71, "Vzz_1e21_V_per_m2": 6.2, "asymmetry": 0.67, "Vzz_axis": "along b"}}}, "ground_state": {"method": "r²SCAN", "program": "dft", "energy_above_hull_meV_per_atom": 56, "magnetic_order": "none"}, "notes_on_the_results": {"notes": ["The parameters are for atoms at rest. Velocities are for the γ ray of 77.3 keV. The splitting has the sign of eQVzz, for the ground level's tabulated quadrupole moment Q of +547 mb (Stone, IAEA, INDC(NDS)-0833, 2021). A site's number counts its element's sites in the structure's order.", "At Au1 the isomer shift comes out as +6.15 mm/s.", "At Au1, a coarser mesh of k-points changes the quadrupole splitting by 0.03 mm/s.", "At Au2 the isomer shift comes out as +7.36 mm/s.", "At Au2, a coarser mesh of k-points changes the quadrupole splitting by 0.03 mm/s.", "By Löwdin's projections in the DFT code, Au1's d orbitals hold 9.69 electrons, and dxy + dx²−y² − (dxz + dyz)/2 − dz² is 0.00, with z along the axis of Vzz; Au2's d orbitals hold 9.69 electrons, and dxy + dx²−y² − (dxz + dyz)/2 − dz² is +0.01, with z along the axis of Vzz. These counts move charge from anions to cations, so they compare only between sites with like neighbours, and to about 0.03 electron. A positive imbalance makes Vzz more positive, but uneven p orbitals, which aren't counted, often outweigh it.", "The isomer shift is against a source in Pt, from the density at the nucleus by a straight line that is fitted to the measured shifts of 12 sites. It misses those by nearly a fifth of their range, so the shift isn't given as a value."]}, "run_times": {"this_property": ["r²SCAN single point with electric field gradients (13 atoms, 600 k-points): 4.6 min on 4 vCPUs (Intel Xeon).", "r²SCAN single point with electric field gradients on a coarser k-mesh as a check (13 atoms, 250 k-points): 78 s on 4 vCPUs (Intel Xeon).", "r²SCAN single point (13 atoms, 250 k-points): 19 s on 16 vCPUs (AMD EPYC).", "Together these used 29 vCPU-minutes."]}}